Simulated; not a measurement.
{"formula": "Rb3GdF6", "space_group": "C2/m", "property": "relaxed structure and formation energy", "method": {"name": "r²SCAN", "program": "dft", "known_error": "On oxides and halides in our tests, it missed measured formation enthalpies by 0.07 eV per atom and volumes by 1% on average. Its competing phases and elements may have used any of our builds. Put on one zero, their energies agreed within 0.13 meV per atom in nine of ten, but about one magnetic run in fifty ended in another state."}, "notes": ["A learned potential took the relaxation's first steps, and DFT finished it. No distortion of lower symmetry was looked for, except any that an order of spins or orbitals brings, so the crystal may be unstable against one.", "The hull is built from a list of measured and predicted phases of these elements, in the same method. Most of those were relaxed by a learned potential and then loosely by DFT, which in a few left the potential's cell as it was.", "A label such as Rb1 counts that element's sites, in the structure's order.", "The formation energy is relative to bcc Rb, ferromagnetic hcp Gd and F₂ molecules.", "The gap of a halide in r²SCAN is typically 25 to 35% too narrow, by our tests.", "r²SCAN can choose the wrong magnetic order, or give one to a crystal that really has none."], "caution": "Some of these results are doubtful; see the notes after them.", "structure": {"cell": {"a": 11.447, "b": 6.668, "c": 6.787, "beta": 124}, "sites": [["Rb", "2a", 0, 0, 0], ["Rb", "4i", 0.2458, 0, 0.7246], ["Gd", "2d", 0, 0.5, 0.5], ["F", "4i", 0.2851, 0, 0.1671], ["F", "8j", 0.0697, 0.2684, 0.3522]], "relaxed_in": "r²SCAN", "before_relaxation": {"source": "a calculated one from the Open Quantum Materials Database", "space_group": "C2/m", "cell": {"a": 11.14, "b": 6.483, "c": 6.655, "beta": 124.52}, "sites": [["Rb", "2a", 0, 0, 0], ["Rb", "4i", 0.247, 0, 0.7287], ["Gd", "2d", 0, 0.5, 0.5], ["F", "4i", 0.28, 0, 0.1604], ["F", "8j", 0.0691, 0.2659, 0.3482]]}}, "values": {"formation_energy_eV_per_atom": -3.503, "energy_above_hull_meV_per_atom": 30, "cohesive_energy_eV_per_atom": 4.66, "band_gap_eV": 6.03, "gap_is_direct": true, "least_direct_gap_eV": 6.03, "density_g_per_cm3": 4.08, "volume_Å3_per_atom": 21.47, "magnetic_order": "ferromagnetic", "kind_of_order_is_decided_in_this_method": false, "net_moment_μB_per_formula_unit": 7.0, "dimensions_of_bonding": 3, "is_polar": false, "nearest_neighbours_Å": {"Gd–F": 2.22, "Rb–F": 2.72}, "neighbours": {"Rb1": "6 F (4 at 2.72 and 2 at 2.79 Å) [RbF₆ octahedron, angles 82 to 98°]", "Rb2": "7 F (5 at 2.78 to 2.89 and 2 at 3.47 Å) [2 more F at 3.80 Å]", "Gd": "6 F at 2.22 Å [GdF₆ octahedron]", "F1": "1 Gd at 2.22 Å and 4 Rb (1 at 2.78, 1 at 2.79 and 2 at 3.47 Å)", "F2": "1 Gd at 2.22 Å and 3 Rb (1 at 2.72, 1 at 2.82 and 1 at 2.89 Å)"}, "shortest_distances_of_other_pairs_Å": {"Rb–Gd": 3.97}, "lowest_mixture_of_other_formulas": [{"formula": "Rb2GdF5", "space_group": "Pnma", "share_of_atoms": 0.8, "formation_energy_eV_per_atom": -3.698, "structure_is_by_analogy": true}, {"formula": "RbF", "space_group": "Fm-3m", "share_of_atoms": 0.2, "formation_energy_eV_per_atom": -2.87, "structure_is_from": "the Materials Project"}], "energy_above_that_mixture_meV_per_atom": 30}, "notes_on_the_results": {"notes": ["The lowest orders that were compared lie within 1 meV per magnetic atom of each other, so in this method the crystal would order only below about 10 K, if at all, unless other pairs of spins couple more strongly.", "Another structure of this formula, one built by analogy in space group P2_1/c, lies 8 meV per atom below the crystal. That structure has a formation energy of −3.511 eV per atom and 21.3 Å³ per atom, and is listed with 20 atoms in its primitive cell. On its own mesh of k-points, that structure's gap is 6.2 eV in r²SCAN (a full calculation may find another magnetic order, and a gap that differs by about 1 eV).", "The magnetic order is undecided, since the lowest states are too close to rank with confidence.", "The band gap is direct, at Γ. Both edges of the gap belong to the majority spin. The valence bands are as high at the zone-boundary point k = (0.5, 0.5, −0.5), to within 0.01 eV. Here k is in the reciprocal axes of the conventional cell."]}, "run_times": {"relaxation_and_ground_state": ["The learned potential PET-OMat, first guess at the structure, which DFT may not use (10 atoms): 9 s on 4 vCPUs (AMD EPYC).", "r²SCAN single point, 7 runs (spin-polarised): from 15 s (10 atoms, 48 k-points, light settings) to 29 s (20 atoms, 24 k-points, light settings) on 4 vCPUs (Intel Xeon), summing to 2.4 min.", "r²SCAN single point, 4 runs (spin-polarised): from 9 s (20 atoms, 24 k-points, light settings) to 26 s (20 atoms, 96 k-points) on 16 vCPUs (Intel Xeon), summing to 67 s.", "r²SCAN relaxation (10 atoms, 48 k-points, spin-polarised, 5 steps): 11 s on 16 vCPUs (Intel Xeon).", "r²SCAN single point with band energies, 2 runs (10 atoms, 192 k-points, spin-polarised): 12 s (bands at 32 k-points) and 17 s (bands at 97 k-points) on 16 vCPUs (Intel Xeon).", "Together these used 39 vCPU-minutes."]}}